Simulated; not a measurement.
{"material": "amorphous Hf₇₀Al₂₃Ta₇ oxide", "nominal_atomic_percent": {"Al": 7.88, "Hf": 23.97, "O": 65.75, "Ta": 2.4}, "how_its_cells_were_made": "The learned potential PET-MAD-S 1.6 cooled 6 melts of about 98 atoms (starting temperature 4200 to 4400 K) at 93 to 97 K/ps, with its pressure corrected to DFT's, to 45% of their starting temperature, and then to 300 K in a few ps. VASP, in r²SCAN+rVV10 without spin, then relaxed each glass's atoms and volume at 0 K. Springs kept the hot anions from pairing. So fast a quench leaves more disorder than a real glass has, and the composition may really crystallise or unmix.", "cells": 6, "density": {"method": "The volume that VASP's r²SCAN+rVV10 gave after the learned potential's quench.", "known_error": "It was 4% from the measured density (root mean square) in 45 oxide glasses and dense films.", "g_per_cm3": 8.12}, "thermal_conductivity": {"method": "Calculated by the harmonic theory of Allen and Feldman, in r²SCAN+rVV10 without spin, by our plane-wave PAW DFT code. That relaxed each cell's atoms again at its volume, to 0.003 eV/Å, and found its force constants by perturbation theory, at 500 eV and Γ. They were interpolated to 4×4×4 wavevectors, with the long-ranged forces of the Born charges. A mode's diffusivity sums its couplings to the others by the heat flux, and we gave that sum's delta function a Gaussian's standard deviation of 1.2 to 1.3 meV, which is four spacings of the lower half of the modes. The modes have Bose–Einstein statistics, and the structure is frozen at every temperature. Anharmonicity, the long free paths of sound waves, any electrons' heat and a film's interfaces are left out.", "known_error": "It usually reads low, and it failed its check on films. For about 55 bulk oxide glasses at room temperature, it gave a median 0.8 of the measured value, and 0.65 to 1.1 for eight in ten. About a quarter of those were measured as diffusivities, which we multiplied by our own heat capacities. For 19 oxide and nitride films the median was 0.8 too, but that range was 0.5 to 1.6, and it predicted the changes between one laboratory's films no better than assuming none. In–Zn and In–Ga–Zn oxides read 0.45 to 0.75, and no oxide of Hf or Zr could be checked. Other temperatures are nearly unchecked, and the cold values can be much lower still, as Si₃N₄'s was at 100 K.", "numerical_tests": "In tests on three to fourteen oxide cells each, other k-points, a higher cutoff or HSE06 moved the value at 300 K by under 2%. Twice the atoms moved Al₂O₃'s by 2%, and SiO₂'s by −1 ± 8%. VASP's force constants, with our own sum, agreed within 3% in two cells.", "at_300_k_w_per_m_k": 0.817, "its_standard_error_over_the_cells": 0.03, "by_cell_at_300_k_w_per_m_k": {"1": 0.872, "2": 0.696, "3": 0.862, "4": 0.811, "5": 0.781, "6": 0.878}, "thermal_diffusivity_at_300_k_mm2_per_s": 0.329, "by_temperature_w_per_m_k": {"100 K": 0.386, "150 K": 0.54, "200 K": 0.661, "250 K": 0.751, "300 K": 0.817, "400 K": 0.901, "500 K": 0.949, "600 K": 0.978}}, "minimum_thermal_conductivity": {"method": "Cahill and Pohl's formula, for comparison, with the speeds of sound from Voigt's averages of VASP's r²SCAN+rVV10 elastic constants. For those a learned potential proposed how the ions follow a strain.", "known_error": "For about 75 oxides and nitrides, the value at 300 K was a median 1.0 times the measured one, and 0.7 to 1.6 for eight in ten. Such cells' Young's moduli average about a fifth under the measured ones, so the speeds are probably a tenth low.", "longitudinal_and_transverse_speeds_km_per_s": [4.95, 2.64], "at_300_k_w_per_m_k": 0.96, "at_high_temperature_w_per_m_k": 1.1}, "thermodynamics": {"method": "Our harmonic sums over the same r²SCAN+rVV10 modes of our DFT code, at constant volume.", "known_error": "They weren't checked against measurements. They leave out anharmonicity, expansion, the glass transition and the configurational entropy.", "heat_capacity_j_per_g_k": {"100 K": 0.123, "150 K": 0.185, "200 K": 0.237, "250 K": 0.276, "300 K": 0.305, "400 K": 0.344, "500 K": 0.366, "600 K": 0.38}, "vibrational_entropy_at_300_k_j_per_k_and_mole_of_atoms": 18.9, "zero_point_energy_mev_per_atom": 72.5}, "vibrations": {"method": "Our sums over the same harmonic r²SCAN+rVV10 modes and Allen–Feldman diffusivities of our DFT code, with the cells pooled. A participation ratio is 1 where all atoms share a mode's energy equally.", "known_error": "They weren't checked against measurements. In four cells of various glasses, VASP's wavenumbers agreed within about 5 cm⁻¹ (root mean square). So small a cell describes the lowest band poorly, and overstates a localised mode's participation ratio.", "columns": ["per cent of the modes", "their mean diffusivity in mm²/s", "per cent of the conductivity at 300 K", "their mean participation ratio at Γ", "per cent of the infrared intensity at Γ, by the Born charges of every cell"], "by_wavenumber_per_cm": {"0 to 50": [1.6, 0.85, 5.6, 0.2, 0.1], "50 to 100": [7.2, 0.48, 14.2, 0.22, 0.7], "100 to 150": [9.3, 0.376, 14.0, 0.24, 1.3], "150 to 200": [8.3, 0.324, 10.6, 0.31, 2.5], "200 to 250": [7.7, 0.269, 7.8, 0.36, 5.3], "250 to 300": [6.9, 0.284, 7.1, 0.37, 9.9], "300 to 350": [6.7, 0.299, 6.9, 0.36, 10.9], "350 to 400": [6.5, 0.312, 6.5, 0.36, 9.9], "400 to 450": [6.7, 0.304, 6.1, 0.35, 10.1], "450 to 500": [6.6, 0.292, 5.3, 0.34, 10.3], "500 to 550": [6.6, 0.268, 4.4, 0.31, 10.1], "550 to 600": [5.5, 0.266, 3.4, 0.29, 7.3], "600 to 650": [4.8, 0.26, 2.6, 0.27, 6.5], "650 to 700": [3.9, 0.291, 2.1, 0.27, 4.0], "700 to 750": [3.5, 0.269, 1.5, 0.24, 2.8], "750 to 800": [3.1, 0.233, 1.0, 0.2, 3.0], "800 to 850": [2.7, 0.191, 0.7, 0.15, 2.3], "850 to 900": [1.5, 0.107, 0.2, 0.08, 1.3], "900 to 950": [0.7, 0.079, 0.1, 0.05, 1.0], "950 to 1000": [0.2, 0.169, 0.0, 0.02, 0.5]}}, "dielectric_response": {"method": "Perturbation theory in r²SCAN+rVV10 by our DFT code, on a shifted 2×2×2 mesh, with the ions' part from the harmonic modes at Γ. One soft mode can dominate that part in a cell, so these are medians over every cell.", "known_error": "These weren't themselves checked against measurements. In 356 oxide cells both constants were a median 2% above those of a method in VASP, whose static constant erred by about 25% against measured oxides. That one was 1.6 to 1.8 times too high for five of nine films with much La or Zr, and only 0.4 to 0.6 of the four highest measured constants, those of Nb₂O₅, SrTa₂O₆, LaLuO₃ and a bismuth borate.", "electronic_dielectric_constant": 4.08, "static_dielectric_constant": 17.8, "mean_born_charges_e": {"Al": 3.01, "Hf": 4.95, "O": -2.38, "Ta": 5.62}}, "run_times": ["r²SCAN+rVV10 relaxation, perturbation theory with a field and Allen–Feldman sums in our DFT code, 6 runs (97 to 99 atoms): 655 to 829 s each on 16 vCPUs (AMD EPYC)."]}